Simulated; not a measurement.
{"material": "amorphous Al₂O₃", "defect": "Fe in place of Al", "method": "These results are calculated by density functional theory, in the hybrid HSE06 unless a key names another functional. The film is modelled by 6 periodic cells, with no surface, which were chosen from 8 for a low energy and a wide gap. First the learned potential PET-MAD-S 1.6 quenched them from the melt at about 60 K/ps, with springs to keep hot anions from pairing. r²SCAN then aged each by keeping whichever of over 100 local disturbances lowered it, and r²SCAN+rVV10 relaxed it to zero stress. Plain r²SCAN then relaxed its atoms once more. Each site is a random Al atom of a cell. The film only relaxes about the defect, and isn't melted or annealed with it, so an impurity that was there during growth may be bonded otherwise. Our plane-wave PAW DFT code relaxed each charge at fixed volume and spin, first in r²SCAN (500 eV) from distorted starts and from the neighbouring charges' structures, and then in HSE06 (450 eV) from the best of those, at the k-point (¼, ¼, ¼), with Γ too for the band edges. Spin–orbit coupling and zero-point motion are left out. Charged cells have Kumagai and Oba's correction, and vertical levels that of Gake et al., both in our own code, with the film's dielectric constants from perturbation theory in r²SCAN, at Γ in one to three of its cells.", "known_error": "In our tests, mostly on vacancies, H and main-group guests in oxides and nitrides, a site's thermodynamic level in HSE06 moved by 0.05 eV in VASP at the same structures (root mean square), by 0.2 in a cell four times as large, and by 0.2 with 60% more starts, which moved a mean of six sites by 0.1. Most hardly moved, and a few by 1 eV or more. Those starts moved HSE06's vertical levels by 0.4 eV, and formation energies in both HSE06 and r²SCAN by 0.2, apart from two sites in Si₃N₄. Where we compared them, HSE06's gaps of such cells lay from about 1.5 eV under measured ones (SiO₂ and AlN) to about 1 over (Nb₂O₅), so whether a level near an edge is in a real film's gap isn't settled.", "check_against_measurements": "In HSE06, eleven vertical levels in amorphous oxides were 0.9 eV from measured absorption, photoemission and detrapping energies (root mean square), which misses our bar of 0.6, though an absorption also has the attraction that these leave out. The error in a change was 1.2 eV, against 2.1 for predicting none. HSE06's thermodynamic levels in two silicate glasses failed against redox potentials in melts: under 80% of pairs were in order, and changes were worse than predicting none. A melt compensates each charge and these cells don't, and the errors follow the defect's charge, by about 1 eV for each unit.", "definitions": "A level is the Fermi level at which two relaxed charges are equal in energy, whatever barrier lies between them. A vertical level keeps the atoms of its first charge, and has no attraction between electron and hole. Each method's edges are its own highest filled and lowest empty levels of the same cell with nothing added. They can be tail states, and they and the film's own traps can lie on the miscoordinated atoms that a fast quench leaves. U is the level at which a charge gains an electron less that at which it loses one. It is given only at sites where every carrier is on or beside the defect, and the spin on the Fe changes in both steps with no bond between anions made or broken, so its mean needn't be the difference of the mean levels. A carrier counts as spread if under about half of it lies in a sphere of 15 atoms' volume. So small a cell can't hold a shallow, hydrogen-like state. A state with no unpaired electron is spin-restricted. Each method has its own state of each charge, which is the lowest that it found, except that one with a spread carrier has to be 0.7 eV lower to count, and one with a carrier trapped elsewhere 0.5 eV. Charges that weren't tried can be lower, as the film itself can trap further carriers. A bond is any contact within 0.45 Å of the covalent radii's sum that no third atom bridges at over 80°. Formation energies have the Fermi level at the method's own valence edge, and exchange atoms with bcc Fe and fcc Al. They leave out what the glass itself gained, where undoing the defect shows a gain. If the Fe held all the change, its formal valence would be the charge plus 3. An atom's spin or share is that in its Voronoi cell.", "charges_tried": ["+1", "0", "−1", "−2"], "site": "3 of 6", "place_angstrom": [4.81, 3.06, 5.75], "bonds_of_the_Al_that_was_there_in_r2scan": "O at 1.75, O at 1.75, O at 1.79, O at 1.80 Å", "the_host_cells_atoms_by_number_of_bonds_in_r2scan": {"Al": {"4": 24, "5": 19, "6": 1}, "O": {"2": 4, "3": 59, "4": 3}}, "structure_before_relaxing_made_from_the_r2scan_host": {"lattice_angstrom": [[10.36, -0.039, 0.271], [-0.034, 10.699, -0.003], [0.277, 0.0, 10.578]], "positions_angstrom": {"Al1": [6.64, 3.49, 2.89], "Al2": [4.87, 0.6, 7.61], "Al3": [2.27, 4.06, 1.76], "Al4": [3.29, 3.56, 9.6], "Al5": [0.26, 8.84, 6.88], "Al6": [3.86, 2.22, 3.16], "Al7": [3.17, 7.87, 3.93], "Al8": [5.97, -0.2, 2.23], "Al9": [10.06, 8.43, 10.14], "Al10": [8.07, 2.17, 9.55], "Al11": [4.71, -0.04, 4.65], "Al12": [8.14, 10.13, 8.16], "Al13": [0.46, 6.26, 5.13], "Al14": [3.46, 5.35, 4.43], "Al15": [5.37, 5.02, 0.51], "Al16": [1.55, 4.8, 7.58], "Al17": [7.13, 4.72, 5.48], "Al18": [10.1, 0.79, 10.67], "Al19": [1.89, 7.46, 0.78], "Al20": [8.29, 7.27, 4.02], "Al21": [7.85, 9.95, 4.78], "Al22": [5.95, 6.98, 3.01], "Al23": [2.87, 0.37, 9.79], "Al24": [0.23, 5.87, 2.11], "Al25": [1.54, 1.74, 7.71], "Al26": [4.91, 2.13, 0.48], "Al27": [2.73, 7.64, 8.69], "Al28": [7.89, 6.03, 0.9], "Al29": [6.01, 8.45, 6.64], "Al30": [8.56, 1.35, 2.71], "Al31": [9.77, 3.57, 4.16], "Al32": [2.48, 9.98, 6.29], "Al33": [5.62, 10.11, 9.77], "Al34": [0.95, 1.42, 2.79], "Al35": [4.57, 7.96, 0.97], "Al36": [2.71, 10.08, 2.18], "Al37": [9.54, 3.67, 7.27], "Al38": [4.51, 5.61, 7.4], "Al39": [10.14, 9.27, 2.44], "Al40": [7.15, 7.49, 9.43], "Al41": [9.93, 0.85, 5.75], "Al42": [10.46, 4.06, 10.46], "Al43": [6.22, 3.58, 8.28], "O44": [9.73, 6.1, 3.99], "O45": [8.01, 3.18, 8.09], "O46": [0.76, 10.31, 5.93], "O47": [9.71, 9.16, 8.56], "O48": [5.12, 10.07, 6.33], "O49": [7.03, 6.0, 4.34], "O50": [5.39, 2.39, 2.24], "O51": [5.5, 8.72, 2.36], "O52": [8.98, 8.91, 3.73], "O53": [2.1, 6.56, 4.51], "O54": [1.24, 0.91, 9.28], "O55": [1.8, 3.81, 10.6], "O56": [6.08, 3.57, 4.6], "O57": [1.96, 5.85, 1.54], "O58": [8.75, 4.0, 5.64], "O59": [3.99, 3.88, 0.65], "O60": [2.33, 10.07, 0.54], "O61": [8.89, 0.64, 4.27], "O62": [9.52, 5.29, 1.0], "O63": [4.83, 7.33, 7.3], "O64": [8.72, 0.54, 9.47], "O65": [9.81, 9.76, 0.74], "O66": [3.24, 9.4, 4.8], "O67": [7.5, 0.5, 1.72], "O68": [6.82, 5.84, 10.0], "O69": [4.52, 6.76, 4.11], "O70": [0.61, 4.18, 2.72], "O71": [6.48, 0.24, 8.48], "O72": [6.27, 4.9, 6.99], "O73": [6.35, -0.06, 4.04], "O74": [3.4, 4.04, 3.31], "O75": [10.36, 2.04, 7.15], "O76": [5.26, 6.37, 12.15], "O77": [8.5, 10.51, 6.46], "O78": [2.94, 0.8, 7.09], "O79": [3.82, 1.87, 9.85], "O80": [7.62, 7.09, 2.31], "O81": [2.41, 2.12, 2.14], "O82": [4.13, 1.72, 4.85], "O83": [1.13, 10.33, 2.92], "O84": [2.72, 6.01, 7.96], "O85": [10.08, 7.45, 6.29], "O86": [6.79, 4.61, 1.56], "O87": [3.88, 4.59, 5.97], "O88": [6.04, 8.53, 10.32], "O89": [5.19, 0.34, 0.63], "O90": [4.09, 0.24, 2.92], "O91": [7.08, 8.35, 5.21], "O92": [0.41, 2.14, 4.32], "O93": [2.04, 8.68, 7.39], "O94": [2.98, 8.29, 2.2], "O95": [10.09, 1.34, 1.84], "O96": [8.33, 3.04, 3.17], "O97": [6.45, 2.78, 9.97], "O98": [4.09, 10.17, 8.88], "O99": [7.21, 8.49, 7.98], "O100": [10.36, 4.52, 8.72], "O101": [8.67, 7.4, 10.3], "O102": [3.35, 7.56, -0.3], "O103": [0.7, 4.76, 6.04], "O104": [5.34, 2.32, 7.24], "O105": [2.33, 3.29, 8.04], "O106": [1.25, 7.65, 9.76], "O107": [4.68, 4.48, 8.83], "O108": [9.48, 2.62, 10.47], "O109": [10.73, 7.66, 2.03], "Fe110": [4.81, 3.06, 5.75]}}, "gap_in_hse06_ev": 5.53, "gap_in_r2scan_ev": 4.41, "levels": [{"charges": "+1/0", "above_valence_edge_in_hse06_ev": 0.75, "below_conduction_edge_in_hse06_ev": 4.78, "above_valence_edge_in_r2scan_ev": -0.1, "notes_on_hse06": ["Here a carrier lies mainly on the film's atoms beyond the defect's first neighbours at charge +1, in a trap that the film has anyway or that the defect made."]}, {"charges": "0/−1", "above_valence_edge_in_hse06_ev": 3.13, "below_conduction_edge_in_hse06_ev": 2.4, "above_valence_edge_in_r2scan_ev": 2.58}, {"charges": "−1/−2", "above_valence_edge_in_hse06_ev": 5.69, "below_conduction_edge_in_hse06_ev": -0.17, "above_valence_edge_in_r2scan_ev": 4.62, "notes_on_hse06": ["Here it lies above the conduction edge, so charge −2 is at best metastable."]}], "vertical_levels": [{"from_charge": "0", "to_charge": "−1", "above_valence_edge_in_hse06_ev": 4.36, "below_conduction_edge_in_hse06_ev": 1.16}, {"from_charge": "−1", "to_charge": "0", "above_valence_edge_in_hse06_ev": 1.86, "below_conduction_edge_in_hse06_ev": 3.66}, {"from_charge": "−2", "to_charge": "−1", "above_valence_edge_in_hse06_ev": 2.92, "below_conduction_edge_in_hse06_ev": 2.61}], "u_by_charge_in_hse06_ev": {"−1": 2.56}, "states_in_hse06": [{"charge": "+1", "unpaired_electrons": 6, "carriers": "some trapped elsewhere in the film", "lowest_of_the_charges_tried_at_fermi_levels": "below 0.75 eV", "formation_energy_in_r2scan_ev": 4.52, "correction_included_in_hse06_ev": 0.34, "bonds_of_the_added_Fe": "O at 1.85, O at 1.85, O at 1.91, O at 1.94 Å", "atoms_with_most_spin": [{"atom": "Fe110", "spin": 4.24}, {"atom": "O80", "spin": 0.83, "from_the_added_atom_angstrom": 6.0, "bonds": "Al at 1.83, Al at 1.85 Å"}, {"atom": "O104", "spin": 0.2, "from_the_added_atom_angstrom": 1.8, "bonds": "Al at 1.81, Al at 1.84, Fe at 1.85 Å"}, {"atom": "O82", "spin": 0.18, "from_the_added_atom_angstrom": 1.9, "bonds": "Al at 1.78, Al at 1.84, Fe at 1.85 Å"}], "other_minima": [{"uncorrected_energy_over_this_in_hse06_ev": 0.0, "unpaired_electrons": 4}, {"uncorrected_energy_over_this_in_hse06_ev": 0.71, "unpaired_electrons": 4, "carriers": "on or beside the defect"}], "unpaired_electrons_tried_in_either_method": [0, 2, 4, 6], "starts": {"HSE06": 3, "r²SCAN": 20}, "largest_force_ev_per_angstrom": 0.034, "relaxed_positions_of_atoms_that_moved_over_0.15_angstrom": {"Al20": [8.54, 7.42, 4.6], "Al28": [7.92, 5.88, 0.74], "O49": [7.19, 6.19, 4.33], "O56": [6.08, 3.74, 4.44], "O80": [7.66, 6.96, 2.2], "O85": [9.89, 7.54, 6.04], "O87": [3.77, 4.73, 5.99], "O91": [7.15, 8.43, 5.39], "O93": [1.94, 8.59, 7.31]}}, {"charge": "0", "unpaired_electrons": 5, "carriers": "on or beside the defect", "lowest_of_the_charges_tried_at_fermi_levels": "above 0.75 eV and below 3.13 eV", "formation_energy_in_r2scan_ev": 4.42, "bonds_of_the_added_Fe": "O at 1.85, O at 1.86, O at 1.90, O at 1.91 Å", "atoms_with_most_spin": [{"atom": "Fe110", "spin": 4.23}, {"atom": "O104", "spin": 0.19, "from_the_added_atom_angstrom": 1.8, "bonds": "Al at 1.80, Al at 1.84, Fe at 1.85 Å"}, {"atom": "O82", "spin": 0.18, "from_the_added_atom_angstrom": 1.9, "bonds": "Al at 1.79, Al at 1.85, Fe at 1.86 Å"}, {"atom": "O56", "spin": 0.15, "from_the_added_atom_angstrom": 1.9, "bonds": "Al at 1.77, Al at 1.78, Fe at 1.90 Å"}], "unpaired_electrons_tried_in_either_method": [1, 3, 5], "starts": {"HSE06": 2, "r²SCAN": 14}, "largest_force_ev_per_angstrom": 0.02, "relaxed_positions_of_atoms_that_moved_over_0.15_angstrom": {"O87": [3.77, 4.71, 5.99]}}, {"charge": "−1", "unpaired_electrons": 4, "carriers": "on or beside the defect", "lowest_of_the_charges_tried_at_fermi_levels": "above 3.13 eV", "formation_energy_in_r2scan_ev": 6.99, "correction_included_in_hse06_ev": 0.13, "bonds_of_the_added_Fe": "O at 1.94, O at 1.94, O at 1.96, O at 2.07 Å", "atoms_with_most_spin": [{"atom": "Fe110", "spin": 3.66}], "unpaired_electrons_tried_in_either_method": [0, 2, 4], "starts": {"HSE06": 1, "r²SCAN": 14}, "largest_force_ev_per_angstrom": 0.046, "relaxed_positions_of_atoms_that_moved_over_0.15_angstrom": {"O56": [6.0, 3.64, 4.48], "O82": [4.0, 1.55, 4.82], "O87": [3.69, 4.84, 6.05], "O104": [5.37, 2.23, 7.4], "Fe110": [4.56, 3.09, 5.86]}}, {"charge": "−2", "unpaired_electrons": 3, "carriers": "on or beside the defect", "formation_energy_in_r2scan_ev": 11.62, "correction_included_in_hse06_ev": 0.71, "bonds_of_the_added_Fe": "O at 2.04, O at 2.06, O at 2.07, O at 2.07, Al at 2.53 Å", "atoms_with_most_spin": [{"atom": "Fe110", "spin": 3.34}, {"atom": "Al6", "spin": -0.33, "from_the_added_atom_angstrom": 2.5, "bonds": "O at 1.80, O at 1.80, O at 1.88, O at 2.07, Fe at 2.53 Å"}], "other_minima": [{"uncorrected_energy_over_this_in_hse06_ev": 0.28, "unpaired_electrons": 3}, {"uncorrected_energy_over_this_in_hse06_ev": 0.82, "unpaired_electrons": 5, "carriers": "some trapped elsewhere in the film"}], "unpaired_electrons_tried_in_either_method": [1, 3, 5], "starts": {"HSE06": 3, "r²SCAN": 13}, "largest_force_ev_per_angstrom": 0.017, "relaxed_positions_of_atoms_that_moved_over_0.15_angstrom": {"Al2": [5.23, 0.44, 7.39], "Al5": [0.41, 8.9, 6.85], "Al11": [4.78, -0.4, 4.74], "Al17": [6.98, 4.59, 5.4], "Al18": [10.01, 0.85, 10.83], "Al23": [2.82, 0.41, 9.49], "Al25": [1.22, 1.86, 8.02], "Al29": [6.25, 8.19, 6.68], "Al32": [2.57, 10.21, 6.33], "Al36": [2.79, 10.19, 2.02], "O46": [0.84, 10.31, 5.79], "O47": [9.87, 9.22, 8.58], "O48": [5.59, 9.76, 6.31], "O49": [6.99, 5.89, 4.24], "O54": [1.12, 1.24, 9.67], "O56": [5.96, 3.49, 4.49], "O60": [2.48, 10.12, 0.35], "O63": [5.0, 7.2, 7.34], "O66": [3.31, 9.2, 4.9], "O71": [6.67, 0.13, 8.51], "O77": [8.61, 10.4, 6.5], "O78": [2.29, 0.57, 7.72], "O82": [3.96, 0.73, 5.87], "O91": [7.29, 8.16, 5.23], "O98": [4.24, 10.27, 8.69], "O99": [7.43, 8.37, 8.0], "O104": [5.47, 2.17, 7.3], "O108": [9.35, 2.7, 10.61], "Fe110": [4.42, 2.72, 5.65]}}]}